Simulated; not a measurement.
{"step": "O2* → 2 O*", "covered_by": "O*, 9 in the cell, or 7.3 a nm²", "face": "tetragonal MoSi₂(112)", "about": "Part of a network of reactions for the thermal atomic layer deposition of MoSi2 on itself. The slab was cut from the crystal at rev-vdW-DF2's lattice (a = 3.215, c = 7.867 Å), and is 8.3 Å thick, with its lowest 57% of atoms held and Si outermost. In rev-vdW-DF2 it had the lowest surface energy of 19 endings of 9 low-index faces that aren't polar, each in its smallest cell, at chemical potentials midway between those of the film's equilibria with its two neighbouring solids. In rev-vdW-DF2's tests of this slab with Cl, CO and an adatom, a finer k-mesh than the energies' moved an energy of adsorption by up to 0.02 eV (1.8%), a wider cell (where the site was the same) by 0.03 eV (2.3%), and more held layers by 0.09 eV (7.4%), where the percentages are of those energies' mean size. Its outer atoms shift off their symmetric places, in patterns that lie within 0.02 eV a cell of one another. The film is taken to be this form of the crystal, though it may grow in another, or be amorphous.", "method": "Plane-wave PAW DFT in our DFT code. rev-vdW-DF2 made the structures and vibrations, from starts that learned potentials proposed, and r²SCAN+rVV10, optB88-vdW and RPBE are single points on those structures. optB88-vdW is close kin to rev-vdW-DF2, so their agreement shows little. RPBE has no dispersion, so it binds large fragments too weakly, to the slab and to each other. A star marks what is adsorbed. Energies are electronic, with no zero-point energy unless they say so. PET-MAD ran with D3 dispersion. The slab is Mo24Si60, with its lowest 48 atoms held, in a cell of 1.24 nm² by 25 Å, with a dipole correction. Its k-mesh is 2×2 shifted for structures and 3×3 for energies, which are extrapolated from a Gaussian smearing of 0.2 eV. Each energy had a search for lower electronic states. rev-vdW-DF2's also tested for a magnet, and the other methods have spin only where it found one. In a bond or a structure the slab's atoms are marked (s) and the layer's (l), and z is from the slab's highest atom under the layer alone. Atoms count as bonded within 1.22 times the sum of their covalent radii plus 0.1 Å, and hollows of different stacking aren't told apart. Wavenumbers are with the slab held still, so by the reduced mass the stretch of a bond to one of its atoms is too low, by up to about half where that atom is much the lighter. The layer is held still too, so the stretch of a heavy atom's bond to one of its light atoms can be several times too low. The layer's copies are spectators, and whatever the equation names is added to them. Every structure has that same count, which stay whole on the slab but are arranged anew, and its energy is taken against the layer alone, as its own search arranged it, which needn't be the lowest way. What is added can squeeze the spectators into the rest of a small cell, which can cost more than on a wide face at this coverage. Only a metal atom that is added, bare or in a complex, may bond to spectators, and not if one of its ligands is their like. Any other bond to one counts as another species, and so as another step. Whether such a layer would form, or last at a process's temperature, isn't tested here. Each reactant and product is at its lowest found, in a cell of its own with the whole layer. But O2* was sought by landing the free molecule, so a lower form may lie behind a barrier. A path may pass through such a form, and the values still count from the given one.", "the_layer_alone_in_rev-vdW-DF2": {"copies_by_their_bonds": {"O to 1 Mo and 2 Si": 5, "O to 2 Si": 4}, "it_rebuilds_the_face": "It moves atoms of the slab by up to about 1.4 Å."}, "search": "The learned potential PET-MAD began 18 scans and 40 guesses with the bonds half made, tried tops in 112 further arrangements of the spectators, and refined the lowest. DFT tried 3 of its lowest paths, and a lower one may exist. Moves between sites, of the spectators too, are taken to be faster than the step.", "known_errors": ["Against 15 barriers of small molecules on Ru, Rh, Ir and NiAl, derived from measurements (three are those of functionals that match molecular beams, one of them RPBE), the mean absolute error was 0.41 eV (46% of the mean size) in rev-vdW-DF2, 0.50 (55%) in r²SCAN+rVV10, 0.35 (39%) in optB88-vdW and 0.16 (18%) in RPBE. On average rev-vdW-DF2 put the 7 from the gas 0.56 eV (77%) too low, the 5 splittings on the surface 0.29 eV (31%) too low and the 3 recombinations 0.28 eV (22%) too high. In rev-vdW-DF2, 29 differences between them of over 0.2 eV (0.87 on average) were 58% off, and 86% had the right sign. So rev-vdW-DF2 missed our pass mark (0.2 eV and 25%, with differences under 50% off and 85% right in sign). RPBE met it. Trends between faces are barely tested. No measured case had a halogen, a precursor or a large ligand, or was on Mo or a silicide.", "That check is of clean faces. Among spectators only two values were checked, water's binding among O on Ru and CO's barrier to burning among O on Rh (with 0.44 of a layer, against the measured 0.5), and the mean absolute error was 0.18 eV (20% of the mean size) in rev-vdW-DF2, 0.33 (37%) in r²SCAN+rVV10, 0.18 (21%) in optB88-vdW and 0.27 (30%) in RPBE. These are too few for a pass.", "A lower arrangement may exist. A fragment that is no step's reactant has seldom had such a start.", "Of 161 random states and tops on covered faces, a search twice as long from another seed found one lower by over 0.1 eV for 29 (18%), by 1.12 eV at most, and only a higher one for 25. It found one for 1 of the 2 that had none.", "In 14 random cases with no spin in the narrower cells, VASP's r²SCAN+rVV10 gave the saddles' heights over their two ends within 0.008 eV of this program's on average (1.0% of their mean size), and 0.04 eV at worst."], "outcome": "The top is a saddle that was converged on DFT's forces, with a negative curvature along its mode. DFT relaxations from its two sides gave the structures before and after it. Those could stop at 0.05 eV/Å, so either may be a shelf and no true minimum.", "top_above_the_reactants_eV": {"covered": {"r²SCAN+rVV10": 0.67, "optB88-vdW": 0.5, "RPBE": 0.68}}, "top_above_the_free_molecule_eV": {"covered": {"rev-vdW-DF2": -3.13, "r²SCAN+rVV10": -3.12, "optB88-vdW": -3.3, "RPBE": -2.29, "range": "1.01 eV, 34% of their mean size (0.18 eV without RPBE)", "signs": "agree"}}, "top_above_the_products_eV": {"covered": {"r²SCAN+rVV10": 6.76, "optB88-vdW": 6.17, "RPBE": 6.27}}, "reaction_energy_eV": {"covered": {"r²SCAN+rVV10": -6.1, "optB88-vdW": -5.67, "RPBE": -5.59, "signs": "agree"}}, "rates": {"about": "By transition-state theory, at kT/h over the highest in free energy of the top and the two sides, with no tunnelling, diffusion or count of equivalent paths. Where two fragments meet, a constant is per site, and is to be multiplied by both coverages. The adsorbate's atoms vibrate harmonically on a rigid slab, with imaginary modes and those under 50 cm⁻¹ raised to that, which understates the entropy of what is loosely bound. They leave out the layer's own vibrations and the entropy of its arrangements.", "°C": [200, 300, 400], "forward": {"rev-vdW-DF2_zero_point_change_to_the_top_eV": -0.05, "rev-vdW-DF2_prefactor_over_the_top_at_300_°C_per_s": "9.4e+12", "log10_rate_constant_per_s": {"rev-vdW-DF2": [7.7, 8.7, 9.4], "r²SCAN+rVV10": [6.3, 7.5, 8.4], "optB88-vdW": [8.1, 9.0, 9.7], "RPBE": [6.2, 7.4, 8.3], "range": [1.9, 1.6, 1.4], "range_without_RPBE": [1.8, 1.5, 1.3]}}, "backward": {"rev-vdW-DF2_zero_point_change_to_the_top_eV": -0.07, "rev-vdW-DF2_prefactor_over_the_top_at_300_°C_per_s": "2.1e+13", "log10_rate_constant_per_s": {"rev-vdW-DF2": [-52.4, -40.9, -32.8], "r²SCAN+rVV10": [-58.1, -45.6, -36.7], "optB88-vdW": [-51.8, -40.3, -32.3], "RPBE": [-52.8, -41.2, -33.0], "range": [6.3, 5.3, 4.4], "range_without_RPBE": [6.3, 5.3, 4.4]}}, "from_the_gas": {"about": "Of an ideal gas that is trapped at every collision, and then either leaves or takes this step, on 15 sites a nm². It assumes a free way to where the path begins, which may be a ready hole in the layer, so the real chance may be orders of magnitude lower.", "collisions_per_site_and_s_at_10_Pa": [14000.0, 13000.0, 12000.0], "log10_chance_per_collision_if_the_way_in_is_free": {"rev-vdW-DF2": [0.0, 0.0, 0.0], "r²SCAN+rVV10": [0.0, 0.0, 0.0], "optB88-vdW": [0.0, 0.0, 0.0], "RPBE": [0.0, 0.0, 0.0], "range": [0.0, 0.0, 0.0], "range_without_RPBE": [0.0, 0.0, 0.0]}}}, "in_rev-vdW-DF2": {"apart": {"O2*": "O to 1 Si (×2)", "O*": "O to 2 Si"}, "along_the_path": {"before": {"eV_against_the_top_on_the_structures_mesh": -0.45, "parting_O1–O2_Å": 1.47, "bonded": "O to 1 Si (×2)"}, "top": {"eV_against_the_top_on_the_structures_mesh": 0.0, "parting_O1–O2_Å": 1.64, "bonded": "O to 1 Si (×2)"}, "after": {"eV_against_the_top_on_the_structures_mesh": -4.66, "parting_O1–O2_Å": 2.49, "bonded": "O to 2 Si (×2)"}}, "at_the_top": {"bonds_to_the_slab_Å": {"O1–Si(s)": [1.71], "O2–Si(s)": [1.69]}, "bader_charge_e": -1.79, "bader_charges_e": {"O1": -0.84, "O2": -0.94}, "work_function_eV": {"the_layer_alone": 5.02, "with_it": 5.48}, "wavenumbers_cm-1": "607i 165 237 310 534 630", "to_the_nearest_spectators_Å": ["O1–O(l) 2.55", "O2–O(l) 2.60", "O1–O(l) 2.81"], "structure_Å": "O1 0.00 0.00 1.16; O2 -1.61 -0.27 1.00; Si(s) 0.59 1.13 0.02; Si(s) -2.17 0.90 -0.09; O(l) 2.08 0.31 -0.28; O(l) -3.68 1.24 0.49; O(l) 1.07 2.57 0.75"}}, "notes": ["On the clean face's lowest proposed path DFT found no saddle, as it only falls towards the products, so there is no top to compare."], "doubts": ["The barrier to getting through the layer from the gas has no estimate here, and may be what limits this step.", "Some of these results are doubtful; see the notes after them."], "notes_on_the_results": {"doubts": ["O2*, with the layer, moves an atom of the slab by about 1.56 Å, so it doesn't simply lie on the face as that was cut.", "In rev-vdW-DF2 2 of 5 starts of O2* didn't stay as they were. The lowest of those became 2 O*, 4.78 eV below the given state, which may be short-lived.", "On PET-MAD 29 of 56 starts of O2* broke up, so it may split where it reaches the slab, as most of those starts put it in a ready hole in the layer. Its state is only the lowest that stayed whole.", "O*, with the layer, moves an atom of the slab by about 1.57 Å, so it doesn't simply lie on the face as that was cut.", "The top, with the layer, moves an atom of the slab by about 1.55 Å, so it doesn't simply lie on the face as that was cut."]}, "run_times": ["a search for a fragment's layers with the learned potential PET-MAD (105 atoms): 2,355 s on 16 vCPUs (AMD EPYC).", "anneals by molecular dynamics, and relaxations with a learned potential, and not DFT (93 atoms): 99 s on one shared H100.", "relaxations with a learned potential, and not DFT (93 atoms): 1 s on one shared H100.", "rev-vdW-DF2 relaxation of a slab in our DFT code, 5 runs (93 atoms): 51 to 70 s each on 16 vCPUs (AMD EPYC).", "rev-vdW-DF2 single point on a slab in our DFT code, with a search for lower electronic states, 3 runs (93 to 95 atoms): 22 to 249 s each on 16 vCPUs (AMD EPYC).", "a search for a fragment's poses with the learned potential PET-MAD (86 atoms): 412 s on 16 vCPUs (AMD EPYC).", "a search for a step's saddles with the learned potential PET-MAD, 2 runs (86 to 95 atoms): 726 to 2,649 s each on 16 vCPUs (AMD EPYC).", "a search for a fragment's poses among spectators with the learned potential PET-MAD (95 atoms): 636 s on 16 vCPUs (Intel Xeon).", "rev-vdW-DF2 search for a saddle and its ends in our DFT code, with the learned potential PET-MAD choosing the steps (95 atoms): 804 s on 16 vCPUs (AMD EPYC).", "r²SCAN+rVV10 single point on a slab in our DFT code, with a search for lower electronic states, 2 runs (93 to 95 atoms): 99 to 140 s each on 16 vCPUs (AMD EPYC).", "optB88-vdW single point on a slab in our DFT code, with a search for lower electronic states, 2 runs (93 to 95 atoms): 36 to 49 s each on 16 vCPUs (AMD EPYC).", "RPBE single point on a slab in our DFT code, with a search for lower electronic states, 2 runs (93 to 95 atoms): 26 to 31 s each on 16 vCPUs (AMD EPYC).", "rev-vdW-DF2 force constants of an adsorbate by finite differences in our DFT code (95 atoms): 356 s on 16 vCPUs (AMD EPYC)."]}